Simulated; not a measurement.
{"formula": "Sr3Ag4Si2", "space_group": "C2/m", "property": "orbital make-up of the electronic states", "method": {"name": "r²SCAN, with Löwdin's projections of the states", "program": "our DFT code", "known_error": "In our tests on 61 crystals, our DFT code and VASP agreed within 0.05 eV on a centre and 1 point on a share nine times in ten, but another choice of orbitals often changes a share by 10 to 60% of itself, and typically moves a centre by 0.1 eV, or by 0.3 for an early metal's d and 0.7 for a metal's p."}, "notes": ["Our DFT code projects the states on free atoms' orbitals, made orthogonal by Löwdin's method, and our own script averages over energy, so counts and shares are approximate.", "A shell's centre is the mean energy of the middle 80% of its filled states, over all its element's atoms, and its marks are the means around their 10% and 90% points. Its count includes its share of the bonds, so a formally empty shell has one too.", "Energies are from the Fermi level, and states are counted down to −12 eV, or −17 for Si 3p. A shell may have gaps between its marks, so its centre is a mean and needn't be a level. Weight in a distant band can pull a mark far out, and the centre too.", "Densities of states are of both spins, and are converged to about 5%, except beside narrow peaks and in dips. Those at the Fermi level are averaged over about 0.1 eV, so beside a steep edge they take in its tail.", "The rest of the states lies in shells that aren't named, such as most elements' outer s, or in no orbital, as between the atoms. Most metals' empty p shells aren't projected on, so their neighbours' counts and shares take in part of that weight.", "The empty d shell of Sr is projected on for the shares, and not for the counts.", "The d shell of Sr is wide enough to take in part of the neighbours' states, so its weight at the Fermi level can be too high."], "structure": {"cell": {"a": 11.681, "b": 4.528, "c": 8.954, "beta": 101.43}, "sites": [["Sr", "2a", 0, 0, 0], ["Sr", "4i", 0.33, 0, 0.3391], ["Ag", "4i", 0.0565, 0, 0.3761], ["Ag", "4i", 0.286, 0, 0.9306], ["Si", "4i", 0.3996, 0, 0.7163]], "relaxed_in": "r²SCAN", "starting_structure": "a calculated one from the Alexandria database"}, "values": {"filled_shells": {"Ag 4d": {"electrons_per_atom": 9.8, "centre_eV": -4.94, "lower_mark_eV": -5.6, "upper_mark_eV": -4.1}, "Si 3p": {"electrons_per_atom": 3.8, "centre_eV": -1.67, "lower_mark_eV": -5.0, "upper_mark_eV": -0.2}}, "states_at_the_fermi_level_per_eV_per_atom": 0.42, "mean_states_per_eV_per_atom_in_ranges_from_the_fermi_level": {"−1.5 to 0 eV": 0.52, "−0.3 to 0 eV": 0.61, "0 to 0.3 eV": 0.3, "0 to 1.5 eV": 0.39}, "shares_at_the_fermi_level_percent": {"Si 3p": 48, "Sr 4d": 27, "Ag 4d": 7, "the rest": 18}, "states_at_the_fermi_level_per_eV_per_atom_of_its_element": {"Sr 4d": 0.34, "Ag 4d": 0.066, "Si 3p": 0.92}}, "ground_state": {"method": "r²SCAN", "program": "our DFT code", "energy_above_hull_meV_per_atom": 70, "magnetic_order": "none"}, "notes_on_the_results": {"notes": ["Within 1.5 eV of the Fermi level the density of states, per eV and atom and averaged over about 0.1 eV, is highest (0.81) at −0.45 eV. It stays above half of that from −0.93 to +0.03 eV. Within 1.5 eV of the Fermi level it is lowest (0.27) at +0.25 eV."]}, "run_times": {"this_property": ["Our DFT code, r²SCAN single point with density of states, 2 runs (9 atoms, 324 k-points, 2,048-point k-mesh for the density of states): 49 to 50 s each on 16 vCPUs (AMD EPYC).", "Of these, the runs added for the analysis of the shells (methods run: r²SCAN) used 13 vCPU-minutes.", "Of these, the runs added for the analysis of the Fermi level (methods run: r²SCAN) used 13 vCPU-minutes.", "A calculation may also rest on runs that weren't added for it."]}}